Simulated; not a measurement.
{"formula": "Ba3Nb2O8", "space_group": "R-3m", "property": "band gap", "method": {"name": "HSE06, without phonons or spin–orbit coupling, but for the values that name the coupling", "program": "dft", "known_error": "In our tests on 35 oxides of early transition metals to which it gave over 4 eV, HSE06's gap was always wider than the measured one, mostly an edge of absorption, by 1.0 eV on average."}, "notes": ["Coordinates of k are in the reciprocal axes of the conventional cell."], "structure": {"cell": {"a": 6.062, "c": 21.362}, "sites": [["Ba", "3a", 0, 0, 0], ["Ba", "6c", 0, 0, 0.1993], ["Nb", "6c", 0, 0, 0.4056], ["O", "6c", 0, 0, 0.3196], ["O", "18h", 0.1663, 0.8337, 0.5655]], "relaxed_in": "r²SCAN", "starting_structure": "a measured one from the Crystallography Open Database"}, "values": {"band_gap_eV": 6.14, "gap_type": "indirect", "valence_top_at": "zone-boundary point k = (0, 0.5, 1)", "conduction_bottom_at": "Γ", "least_direct_gap_eV": 6.23, "least_direct_gap_at": "Γ", "band_gap_with_spin_orbit_eV": 6.14}, "ground_state": {"method": "r²SCAN", "program": "dft", "energy_above_hull_meV_per_atom": 24, "band_gap_eV": 5.27, "magnetic_order": "none"}, "notes_on_the_results": {"notes": ["Spin–orbit coupling doesn't change the gap in r²SCAN on this structure, and so is taken not to change HSE06's."]}, "run_times": {"this_property": ["HSE06 single point with band energies (13 atoms, 25 k-points, bands at 5 k-points): 66 s on 16 vCPUs (Intel Xeon).", "r²SCAN+SOC single point with band energies (13 atoms, 50 k-points, with a search for the band edges): 1.8 min on 16 vCPUs (Intel Xeon).", "Together these used 46 vCPU-minutes.", "Of these, the runs added for a study of the band edges with spin–orbit coupling used 29 vCPU-minutes."]}}